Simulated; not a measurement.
{"formula": "EuRuRhGe2", "space_group": "I-4m2", "property": "orbital make-up of the electronic states", "method": {"name": "r²SCAN, with Löwdin's projections of the states", "program": "our DFT code", "known_error": "In our tests on 61 crystals, our DFT code and VASP agreed within 0.05 eV on a centre and 1 point on a share nine times in ten, but another choice of orbitals often changes a share by 10 to 60% of itself, and typically moves a centre by 0.1 eV, or by 0.3 for an early metal's d and 0.7 for a metal's p."}, "notes": ["Our DFT code projects the states on free atoms' orbitals, made orthogonal by Löwdin's method, and our own script averages over energy, so counts and shares are approximate.", "A shell's centre is the mean energy of the middle 80% of its filled states, over all its element's atoms, and its marks are the means around their 10% and 90% points. Its count includes its share of the bonds, so a formally empty shell has one too.", "Energies are from the Fermi level, and states are counted down to −12 eV, or −17 for Eu 5d, Ge 4s and Ge 4p. A shell may have gaps between its marks, so its centre is a mean and needn't be a level. Weight in a distant band can pull a mark far out, and the centre too.", "Densities of states are of both spins, and are converged to about 5%, except beside narrow peaks and in dips. Those at the Fermi level are averaged over about 0.1 eV, so beside a steep edge they take in its tail.", "The rest of the states lies in shells that aren't named, such as most elements' outer s, or in no orbital, as between the atoms. Most metals' empty p shells aren't projected on, so their neighbours' counts and shares take in part of that weight.", "The d shell of Eu is wide enough to take in part of the neighbours' states, so its weight in the filled states and at the Fermi level can be too high.", "These states are calculated without spin–orbit coupling, which would split Eu 4f.", "The remaining notes are on the crystal's structure and ground state.", "r²SCAN puts Eu's filled 4f levels too high, which narrows the gap of a compound of divalent Eu or closes it, and its volume can be 5% too small. It also binds trivalent Eu too weakly, by about 0.6 eV for each Eu atom beyond its usual error, in our test against measurement.", "r²SCAN can choose the wrong magnetic order in a metal."], "caution": "The crystal's structure or ground state is in some doubt; see the notes after the results.", "values": {"filled_shells": {"Eu 5d": {"electrons_per_atom": 1.7, "centre_eV": -3.42, "lower_mark_eV": -9.4, "upper_mark_eV": -0.4}, "Eu 4f": {"electrons_per_atom": 6.8, "centre_eV": -0.37, "lower_mark_eV": -0.5, "upper_mark_eV": -0.2}, "Ru 4d": {"electrons_per_atom": 7.5, "centre_eV": -2.26, "lower_mark_eV": -4.7, "upper_mark_eV": -0.8}, "Rh 4d": {"electrons_per_atom": 8.3, "centre_eV": -2.81, "lower_mark_eV": -4.7, "upper_mark_eV": -1.2}, "Ge 4s": {"electrons_per_atom": 1.3, "centre_eV": -9.23, "lower_mark_eV": -10.3, "upper_mark_eV": -5.3}, "Ge 4p": {"electrons_per_atom": 2.7, "centre_eV": -3.42, "lower_mark_eV": -5.4, "upper_mark_eV": -1.1}}, "states_at_the_fermi_level_per_eV_per_atom": 0.61, "mean_states_per_eV_per_atom_in_ranges_from_the_fermi_level": {"−1.5 to 0 eV": 1.55, "−0.3 to 0 eV": 1.75, "0 to 0.3 eV": 0.4, "0 to 1.5 eV": 0.5}, "shares_at_the_fermi_level_percent": {"Eu 4f": 45, "Ru 4d": 20, "Ge 4p": 13, "Eu 5d": 9, "Rh 4d": 8, "Ge 4s": 2, "the rest": 4}, "states_at_the_fermi_level_per_eV_per_atom_of_its_element": {"Eu 5d": 0.27, "Eu 4f": 1.35, "Ru 4d": 0.59, "Rh 4d": 0.25, "Ge 4s": 0.032, "Ge 4p": 0.2}}, "structure": {"cell": {"a": 4.223, "c": 10.327}, "sites": [["Eu", "2a", 0, 0, 0], ["Ru", "2c", 0, 0.5, 0.25], ["Rh", "2d", 0, 0.5, 0.75], ["Ge", "4e", 0, 0, 0.3673]], "relaxed_in": "r²SCAN", "starting_structure": "a calculated one from the Open Quantum Materials Database"}, "ground_state": {"method": "r²SCAN", "program": "our DFT code", "energy_above_hull_meV_per_atom": 0, "magnetic_order": "ferromagnetic", "kind_of_order_is_decided_in_this_method": false}, "notes_on_the_results": {"notes": ["Within 1.5 eV of the Fermi level the density of states, per eV and atom and averaged over about 0.1 eV, is highest (4.55) at −0.40 eV. It stays above half of that from −0.53 to −0.18 eV. Within 1.5 eV of the Fermi level it is lowest (0.33) at +0.60 eV.", "The remaining notes are on the crystal's structure and ground state.", "The magnetic order is undecided, since the lowest states are too close to rank with confidence."]}, "run_times": {"this_property": ["Our DFT code, r²SCAN single point with density of states (5 atoms, 9×9×9 k-mesh, 17×17×17 k-mesh for the density of states, spin-polarised): 28 s on 16 vCPUs (AMD EPYC)."]}}